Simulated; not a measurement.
{"formula": "TbErAg2Se4", "space_group": "Cmm2", "property": "point defect", "of": {"defect": "Ag vacancy"}, "method": {"name": "HSE06 supercell at one k-point, with the atoms held where r²SCAN left them after a search in PBEsol, and corrected for its size", "program": "VASP 6.6.1, with our DFT code for the band gap and the permittivities, and pydefect 0.10.1 for the correction"}, "notes": ["Charges from +1 to −1 were calculated, in a supercell of 48 atoms whose images lie 9.6 Å apart. There, at one mean-value k-point, away from Γ, VASP relaxed eight defect structures with PBEsol, and then, with r²SCAN, the best at each charge that the defect held. A relaxation stops, often at its first step in the second functional, once it is predicted to gain under 4 meV more in the first or 8 meV in the second, and that gain is counted. One that runs out of steps may have up to 50 meV left. The size correction (after Kumagai and Oba) uses a static permittivity of 17.3 to 17.9 by axis.", "A shallow level's depth isn't the hybrid's own, since the model takes its mass and permittivity from the study in r²SCAN.", "The remaining notes are on the crystal's structure and ground state.", "Tb and Er are calculated as trivalent, with their 4f electrons held in the core, so those moments and levels are left out. Their PAW files are pslibrary's, regenerated with an added f projector that was set by agreement with VASP.", "r²SCAN puts Cu's and Ag's filled d levels too high, so such a compound's gap is typically 0.6 to 1.1 eV too narrow, and can close."], "caution": "Some of these results are doubtful; see the notes after them.", "structure": {"cell": {"a": 9.553, "b": 9.552, "c": 4.262}, "sites": [["Ag", "4c", 0.25, 0.25, 0], ["Tb", "2a", 0, 0, 0.2108], ["Er", "2b", 0, 0.5, 0.7845], ["Se", "4d", 0.204, 0, 0.7191], ["Se", "4e", 0, 0.3005, 0.2757]], "relaxed_in": "r²SCAN", "starting_structure": "a calculated one from the Open Quantum Materials Database"}, "values": {"host_band_gap_eV": 1.82, "stable_charges": [0, -1], "transition_levels": [{"charges": "0/-1", "above_valence_band_eV": 0.02, "below_conduction_band_eV": 1.8, "kind": "shallow acceptor"}]}, "ground_state": {"method": "r²SCAN", "program": "our DFT code", "energy_above_hull_meV_per_atom": 0, "magnetic_order_without_4f_moments": "none"}, "notes_on_the_results": {"notes": ["VASP then ran HSE06 on two of the defect's structures and on the perfect cell, with the atoms held. Those are the states that were stable in r²SCAN or might become so, and the hybrid hasn't tested any other charge. The valence-band top is the perfect cell's highest level, moved by r²SCAN's step from its k-point to the true top, and the gap of 1.8 eV is HSE06's by our DFT code. The 4f electrons of Tb and Er are held in the core, so any band edge, level or trapping that they would bring is left out.", "As the Fermi level rises through the gap, the defect's charge goes from 0 to −1. (0/−1) is shallow: no deeper state of its hole was found, and a hydrogen-like model with a calculated band mass of 0.56 free-electron masses binds it by roughly 0.024 eV. No positive state was found to be stable in the gap.", "Counting from the valence-band top, the study from r²SCAN's energies, in the same gap, has (0/−1) shallow, about 0.024 eV from the valence-band top by a hydrogen-like model.", "At a charge of −1, its 4 nearest Se (at first 2.71 Å away) move about 0.05 Å inwards.", "In HSE06 some of the charge is in a band at a charge of 0, so that state is left out.", "These further numbers aren't settled. A state at a charge of 0 isn't counted, since some of the charge is in a band. If it is counted, then by HSE06's own states, at 0 and −1, (0/−1) lies 0.06 eV inside the valence band. The energy of so spread a hole depends on the cell. At its one k-point, the perfect crystal's highest filled level lies 0.31 eV below the valence-band top, and the hole gains up to 0.11 eV by exchange with itself."], "on_the_method": {"known_error": "This sort of defect wasn't checked systematically, but donors' levels deeper than 0.1 eV were 0.3 eV from measured ones on average, and anion vacancies' 0.5 eV."}}, "run_times": {"this_property": ["Our DFT code, r²SCAN single point (8 atoms, 48 k-points): 22 s on 4 vCPUs (Intel Xeon).", "Our DFT code, HSE06 single point with band energies (8 atoms, 105 k-points, bands at 3 k-points): 94 s on 16 vCPUs (AMD EPYC).", "Our DFT code, r²SCAN single point with band energies (8 atoms, 108 k-points, bands at 4 k-points): 29 s on 4 vCPUs (Intel Xeon).", "Our DFT code, r²SCAN DFPT Γ-point phonons, permittivity and Born charges with their ground state (8 atoms, 128 k-points, 1,024-point k-mesh for the field's response in a reduced basis): 8.3 min on 16 vCPUs (Intel Xeon).", "pydefect, finite-size charge corrections, 8 runs: 2 s each on 4 vCPUs, summing to 16 s.", "Its runs, timed or not, include those on the perfect crystal, and the semilocal search for the defect's structures."]}}